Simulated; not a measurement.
{"formula": "LiSrRu2O8", "space_group": "C2/m", "property": "magnetic ground state among collinear orders", "method": {"name": "r²SCAN", "program": "dft", "known_error": "On oxides and halides that come out as metals without a U in our tests, it told rightly whether a magnet has a net moment or is an antiferromagnet in 25 of 44, and gave moments to 32 of 38 that have no magnetic order. Its competing phases and elements may have used any of our builds. Put on one zero, their energies agreed within 0.13 meV per atom in nine of ten, but about one magnetic run in fifty ended in another state."}, "notes": ["The moments are spins alone, and a site's is that within a sphere whose radius is about 0.4 of its atom's shortest bond. That holds only a third to three quarters of a 4d or 5d ion's spin.", "A label such as O1 counts that element's sites, in the structure's order.", "The polarisation is averaged over about 0.1 eV.", "Without a U, r²SCAN can turn an insulating oxide or halide with moments into a metal.", "r²SCAN can give a metal moments that are too large, or that the real one lacks, and can choose the wrong order."], "caution": "Some of these results are doubtful; see the notes after them.", "structure": {"cell": {"a": 8.332, "b": 5.833, "c": 7.346, "beta": 94.36}, "sites": [["Li", "2a", 0, 0, 0], ["Sr", "2c", 0, 0, 0.5], ["Ru", "4i", 0.3778, 0, 0.2206], ["O", "4i", 0.2429, 0, 0.0325], ["O", "4i", 0.2976, 0, 0.4351], ["O", "8j", 0.0072, 0.2478, 0.7833]], "relaxed_in": "r²SCAN", "starting_structure": "a calculated one from the Alexandria database"}, "values": {"magnetic_order": "ferromagnetic", "kind_of_order_is_decided_in_this_method": false, "net_moment_μB_per_formula_unit": 3.0, "magnetisation_T": 0.2, "site_moments_μB": {"Ru": 0.58, "O1": 0.14, "O2": 0.13, "O3": 0.12}, "spin_polarisation_at_fermi_level_percent": 100, "whole_band_gap_of_the_insulating_spin_eV": 2.7, "list_of_orders": [{"order": "parallel spins", "energy_meV_per_magnetic_atom": 0}, {"order": "spins opposed in all of the Ru–Ru pairs at 3.96 Å, none at 4.44 Å and none at 4.74 Å", "energy_meV_per_magnetic_atom": 1.6}, {"order": "spins opposed in half of the Ru–Ru pairs at 3.96 Å, half at 4.44 Å and 1/4 at 4.74 Å", "energy_meV_per_magnetic_atom": 8.3}, {"order": "spins opposed in all of the Ru–Ru pairs at 3.96 Å, all at 4.44 Å and none at 4.74 Å", "energy_meV_per_magnetic_atom": 9.2}]}, "ground_state": {"method": "r²SCAN", "program": "dft", "energy_above_hull_meV_per_atom": 96}, "notes_on_the_results": {"notes": ["By their coarse meshes of k-points, the list's energies can be several meV off.", "The magnetic order is undecided, since the lowest states are too close to rank with confidence. One of them has opposed spins and no net moment, and the values are for another.", "This is the lowest state found from 19 collinear starts. The list's distances and energies, per Ru, are from rougher runs with fewer k-points, on the structure relaxed from parallel spins. With the full k-points, and relaxed only where that promised a gain, the best other state lies 1.3 meV per Ru higher. The list leaves out further states, from +9.4 up.", "It is a half-metal, with its gap in the minority spin.", "The ground state leaves out spin–orbit coupling, which is strong on Ru, and can change or remove the moments, and with them the order and any gap."]}}